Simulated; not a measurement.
{"property": "migration barrier of a dopant or an impurity", "host": "SrTiO3", "host_structure": "tetragonal", "guest": "Zr", "defect": "interstitial Zr", "charge": 4, "unpaired_electrons": 0, "choice_of_charge": "A rough first look in r²SCAN tried the charges +4, +3 and +2, and set aside +3 and +2, for which it had no lowest form that held its carriers. This one was taken as the only one left. It needn't be the stable one at a given Fermi level.", "definition": "The highest point of the lowest path that was found on which the guest can travel without end in at least one direction, counted from the defect's lowest form (a form is a relaxed local minimum), at a fixed charge and spin. As for diffusion in equilibrium, the path needn't pass through that form, though a guest that starts there has to get out of it first. The guest may take a host atom's site while that atom stays beside it (within 3.3 Å for the lowest form, unless the path has a lower one, and about 4.7 Å on the way, or 0.3 Å more in the larger cell). It leaves out the energy to form the defect, and any trapping at others.", "method": "Plane-wave PAW DFT in our DFT code, on the host's r²SCAN lattice, with the supercell fixed and all atoms free. Forms were relaxed from many starts and joined by climbing-image elastic bands, in r²SCAN at 420 eV, in 80 sites with one mean-value k-point. The search then went on from its low forms and hops in 270 sites with one mean-value k-point. In all it took 183 relaxations and 159 bands in r²SCAN. r²SCAN's barrier is from single points on the deciding structures, at 520 eV with 2×2×2 k-points. HSE06's adds to each of those the change from r²SCAN to HSE06 in the 80-site cell, where both relaxed the forms and the bands. HSE06 had no search of its own. The barrier has no spin polarisation. Single points at 420 eV, with the searches' k-points, then tested the lowest form and the highest saddle against r²SCAN's triplet and, if that lay under 2.5 eV above, against a start with opposite spins. Warnings about magnetism can come from those. A charged cell has a uniform background, and no correction, which would nearly cancel in a barrier. There is no zero-point, thermal, spin–orbit or added dispersion term.", "known_errors": "Against measured barriers of interstitials, r²SCAN missed 13 in covalent semiconductors, mostly silicon, by 0.11 eV on average (at worst 0.75 too low); 5 of H, Li and He in TiO₂, SnO₂ and In₂O₃ by 0.42 eV on average (at worst 1.15 too low); and 10 loosely measured ones, most in nitrides, by 0.43 eV on average (at worst 1.15 too low). HSE06 did about as well. None was of a halogen or in HfO₂, ZrO₂ or Al₂O₃, and a measured barrier can include trapping or be along a harder direction. The search can miss a lower form or path. A second one, with other random starts and twice the effort, moved 3 of 97 barriers by over 0.1 eV. VASP, on the same structures, came within 0.02 eV of 18 r²SCAN barriers of closed-shell defects in hosts with a gap, on average, and 0.11 at worst.", "migration_barrier_eV": {"r2SCAN": 2.79, "HSE06": 2.93}, "r2SCAN_barrier_is_for_travel": "in all three dimensions, to within about 0.05 eV", "directions": {"about": "These are r²SCAN's as relaxed, and those by extent count from form A. Directions and planes are in the conventional cell, and stand for their equivalents, which together may span more dimensions than one path does. All but the lowest had a lighter search, and so are upper bounds.", "r2SCAN_barriers_by_extent_of_travel_eV": {"along [0 0 1]": 2.79, "in all three dimensions": 2.79}, "if_it_never_rests_on_a_host_site": {"r2SCAN_barrier_eV": 2.27, "from_a_form_whose_r2SCAN_energy_is_eV": 0.51, "which_is": "Zr between the sites. Nearest to the guest are 4 O at 2.07 Å, 4 O at 2.46 to 2.48 Å and 1 Sr at 2.57 Å."}}, "path": {"about": "Structures and energies here are r²SCAN's as relaxed, before the final single points, and energies count from form A. A letter stands for all of a form's copies by symmetry, and a hop may be taken either way. Up to five of the lowest forms are listed, with those on the path. Other atoms than those named may lie well off their sites.", "forms": {"A": {"r2SCAN_energy_eV": 0.0, "is": "Zr on a site of Ti, with a displaced Ti atom 3.3 Å from it. Nearest to the guest are 6 O at 2.01 to 2.11 Å."}, "B": {"r2SCAN_energy_eV": 0.01, "is": "Zr on a site of Ti, with a displaced Ti atom 3.2 Å from it. Nearest to the guest are 6 O at 2.01 to 2.11 Å."}, "C": {"r2SCAN_energy_eV": 0.04, "is": "Zr on a site of Ti, with a displaced Ti atom 3.3 Å from it. Nearest to the guest are 6 O at 2.01 to 2.12 Å."}, "D": {"r2SCAN_energy_eV": 0.04, "is": "Zr on a site of Ti, with a displaced Ti atom 3.3 Å from it. Nearest to the guest are 6 O at 2.01 to 2.12 Å."}, "E": {"r2SCAN_energy_eV": 0.06, "is": "Zr on a site of Ti, with a displaced Ti atom 3.3 Å from it. Nearest to the guest are 6 O at 2.01 to 2.11 Å."}, "F": {"r2SCAN_energy_eV": 0.51, "is": "Zr between the sites. Nearest to the guest are 4 O at 2.07 Å, 4 O at 2.46 to 2.48 Å and 1 Sr at 2.57 Å."}, "G": {"r2SCAN_energy_eV": 0.61, "is": "Zr between the sites. Nearest to the guest are 4 O at 2.06 to 2.07 Å, 4 O at 2.46 to 2.51 Å and 1 Sr at 2.56 Å."}}, "hops": [{"hop": 1, "between": ["F", "F"], "largest_moves": "Zr by 1.1 Å, O by 0.9 Å, O by 0.9 Å, O by 0.9 Å, O by 0.9 Å and O by 0.9 Å", "r2SCAN_energies_along_it_eV": [0.51, 0.66, 1.22, 2.79, 1.54, 0.81, 0.64, 0.52], "is_the_highest": true}, {"hop": 2, "between": ["F", "G"], "largest_moves": "Zr by 2.0 Å and Sr by 1.6 Å", "r2SCAN_energies_along_it_eV": [0.52, 0.63, 0.86, 1.51, 1.97, 1.28, 0.86, 0.7, 0.61]}, {"hop": 3, "between": ["G", "G"], "largest_moves": "Zr by 2.0 Å and Sr by 1.6 Å", "r2SCAN_energies_along_it_eV": [0.61, 0.74, 1.26, 2.01, 1.34, 0.86, 0.71, 0.61]}], "a_sequence_of_hops_that_repeats": [1, 2, 3, 2], "at_the_highest_saddle": "Nearest to the guest are 3 O at 1.95 to 1.98 Å and 3 O at 2.22 to 2.39 Å.", "r2SCAN_top_of_the_lowest_path_found_that_passes_through_A_as_relaxed_eV": 3.32}, "r2SCAN_as_relaxed_by_sites_in_the_supercell_eV": {"80": 2.71, "270": 2.79, "80, for the larger cell's form and saddle": 2.77}, "structures": {"about": "The cells are the host's r²SCAN ones. The atoms are those within 4.5 Å of the guest, in Å from it, as r²SCAN relaxed them. The saddle needn't lie beside the lowest form.", "space_group": "I4/mcm (140)", "conventional_cell_ang": [[5.518, 0.0, 0.0], [0.0, 5.518, 0.0], [0.0, 0.0, 7.827]], "supercell_ang": [[-16.554, 0.0, 0.0], [0.0, 16.554, 0.0], [8.277, -8.277, -11.741]], "lowest_form": ["Zr 0.00 0.00 0.00", "O -1.38 1.45 -0.15", "O -1.29 -1.55 0.09", "O -0.01 0.18 2.07", "O 0.02 -0.28 -2.07", "O 1.79 -1.04 0.36", "O 1.57 1.35 -0.44", "Ti 3.21 0.40 0.39", "Sr -0.09 2.79 2.03", "Sr -2.84 0.01 -1.98", "Sr -0.08 2.80 -2.04", "Sr -2.86 0.01 2.00", "Sr -0.08 -2.82 2.07", "Sr -0.12 -2.87 -2.02", "Sr 2.63 -0.10 -2.40", "Sr 2.53 -0.17 2.78", "O 2.88 2.04 1.56", "Ti 2.73 -2.78 0.05", "Ti -2.82 2.78 0.03", "Ti -2.82 -2.78 0.04", "Ti -0.12 -0.04 -3.98", "Ti 2.67 3.00 -0.17", "Ti -0.21 -0.01 4.02", "O 1.27 -3.94 0.04", "O 2.50 -2.69 -2.02", "O -2.72 2.67 1.92", "O -1.41 1.35 -3.82", "O -1.50 -1.33 3.81", "O 4.11 -1.25 -0.37", "O -4.10 -1.34 0.04", "O -2.78 -2.64 -2.01", "O 1.33 4.13 0.21", "O 1.34 1.42 -3.90", "O -4.16 1.39 -0.04", "O -1.42 4.17 -0.04", "O 4.14 1.35 -0.75", "O 2.87 -2.78 1.98", "O -2.80 -2.89 1.93", "O 1.20 -1.54 4.03", "O -1.49 -4.23 -0.13", "O -2.86 2.83 -1.99"], "highest_saddle": ["Zr 0.00 0.00 0.00", "O -1.37 -1.39 0.03", "O -0.94 1.63 -0.62", "O 1.63 -0.94 0.63", "O 1.54 1.58 0.14", "O 0.52 -1.70 -1.58", "O -1.68 0.54 1.60", "Ti 0.39 -2.71 0.07", "Ti -2.71 0.39 -0.04", "Sr 0.53 0.59 -2.63", "Sr 0.60 0.54 2.64", "Ti 3.18 0.40 0.01", "Ti 0.41 3.20 -0.10", "O -2.67 0.23 -1.94", "O 0.23 -2.66 2.00", "O 2.95 0.32 -1.86", "O 0.29 3.05 2.03", "O 0.62 3.24 -2.00", "Sr -2.40 -2.38 -1.99", "O 3.27 0.57 2.11", "Sr -2.40 -2.39 2.02", "O -3.98 -0.86 0.30", "O -0.84 -4.00 -0.23", "O -1.00 -0.96 -3.91", "O 1.87 -3.71 -0.10", "O -3.72 1.87 0.16", "O -0.96 -1.00 3.94", "Sr 3.14 -2.32 -1.99", "Sr -2.34 3.15 1.99", "O -1.09 1.83 -3.86", "O 1.81 -1.09 3.90", "Sr 3.17 -2.37 2.02", "Sr -2.40 3.18 -2.02", "O -1.06 4.36 -0.01", "O 4.37 -1.06 0.06"]}, "warnings_in_any_run_including_those_set_aside": {"cutoff_below_recommended": "The cutoff of 420 eV is below the recommended 500 eV.", "lost_moment": "An atom or the cell lost its initial magnetic moment.", "changed_orbitals": "An atom's p, d or f electrons moved to other orbitals or atoms between two SCF runs.", "neb_end_point": "The last end point has a residual force of 0.0871 eV/Å, so the barrier from this end point is underestimated.", "neb_electronic_states": "The barrier may be based on energies from two different electronic states.", "barrier_in_doubt": "The path is highest at an end point, so it has no barrier, to the accuracy of force_tolerance."}, "run_times": ["a first look at one charge, with several r²SCAN relaxations side by side, in our DFT code (81 atoms): 262 s on 16 vCPUs (AMD EPYC).", "a stretch of the search, which is many r²SCAN relaxations and elastic bands, in our DFT code, 7 runs (81 to 271 atoms): 3,276 to 7,633 s each on 16 vCPUs (AMD EPYC).", "r²SCAN single point, in our DFT code, 2 runs (81 atoms): 21 s each on 16 vCPUs (AMD EPYC).", "r²SCAN single point, at the higher cutoff and on the finer mesh, in our DFT code, 6 runs (271 atoms): 364 to 449 s each on 16 vCPUs (AMD EPYC).", "relaxations in r²SCAN and then in HSE06, in our DFT code, 3 runs (81 atoms): 73 to 91 s each on 16 vCPUs (AMD EPYC).", "elastic bands in r²SCAN and then in HSE06, with their ends' relaxations, in our DFT code, 3 runs (81 atoms): 389 to 721 s each on 16 vCPUs (AMD EPYC, Intel Xeon).", "HSE06 single point, in our DFT code (81 atoms): 53 s on 16 vCPUs (AMD EPYC).", "r²SCAN single points that test a closed shell against spin-polarised states, in our DFT code, 3 runs (81 to 271 atoms): 54 to 534 s each on 16 vCPUs (AMD EPYC)."]}